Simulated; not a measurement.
{"formula": "Zr6RuN", "space_group": "P-1", "property": "Mössbauer parameters", "of": {"nucleus": "99Ru"}, "method": {"name": "r²SCAN", "program": "dft", "known_error": "In our tests its isomer shifts missed 11 measured ones by 0.06 mm/s on average, of a range of 1.9."}, "notes": ["The parameters are for atoms at rest. Velocities are for the γ ray of 89.4 keV. The coupling is eQVzz, for the excited level's tabulated quadrupole moment Q of +231 mb (Stone, IAEA, INDC(NDS)-0833, 2021).", "The isomer shift is against Ru metal, from the density at the nucleus by a straight line that is fitted to the measured shifts of 11 sites. Four of those are complex ions, which we calculated in salts of our own choice. We haven't compared this nucleus's calculated couplings with measured ones."], "values": {"sites": {"Ru": {"isomer_shift_mm_per_s": 0.1, "quadrupole_coupling_mm_per_s": 1.02, "Vzz_1e21_V_per_m2": 13.1, "asymmetry": 0.06, "Vzz_axis": "at 16° to its shortest bond (to Zr)"}}}, "structure": {"cell": {"a": 5.079, "b": 5.749, "c": 5.855, "alpha": 97.48, "beta": 113.6, "gamma": 90.95}, "sites": [["Zr", "2i", 0.1098, 0.6373, 0.2369], ["Zr", "2i", 0.2584, 0.1759, 0.513], ["Zr", "2i", 0.4376, 0.7137, 0.8406], ["Ru", "1a", 0, 0, 0], ["N", "1h", 0.5, 0.5, 0.5]], "relaxed_in": "r²SCAN", "starting_structure": "a calculated one from the Alexandria database"}, "ground_state": {"method": "r²SCAN", "program": "dft", "energy_above_hull_meV_per_atom": 61, "magnetic_order": "none"}, "notes_on_the_results": {"notes": ["By Löwdin's projections, Ru's d orbitals hold 7.43 electrons, and dxy + dx²−y² − (dxz + dyz)/2 − dz² is −0.02, with z along the axis of Vzz. These counts move charge from anions to cations, so they compare only between sites with like neighbours, and to about 0.03 electron. A positive imbalance makes Vzz more positive, but uneven p orbitals, which aren't counted, often outweigh it."]}, "run_times": {"this_property": ["r²SCAN single point with electric field gradients, 2 runs (8 atoms): 38 s (2,688 k-points) and 40 s (1,320 k-points) on 16 vCPUs.", "r²SCAN single point (8 atoms, 640 k-points): 28 s on 16 vCPUs (Intel Xeon).", "Together these used 28 vCPU-minutes."]}}